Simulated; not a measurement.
{"formula": "LaCrTeO6", "space_group": "P-31c", "property": "band gap", "method": {"name": "HSE06, without phonons or spin–orbit coupling, but for the values that name the coupling", "program": "dft", "known_error": "In our tests on 44 magnetic insulators of 3d metals, HSE06 missed the measured gap, mostly an edge of absorption, by 0.7 eV on average, and was usually too wide."}, "notes": ["Whether the gap is direct is judged in the zone of the magnetic cell, which is twice as large as the crystal's primitive cell and folds its bands.", "Excitations within a partly filled d shell can absorb light far below this gap.", "That is with the moments along c, and is only an estimate, since a magnet's band edges may be other states in the two methods.", "The remaining notes are on the crystal's structure and ground state.", "r²SCAN+U can choose the wrong magnetic order, or give one to a crystal that really has none."], "structure": {"cell": {"a": 5.173, "c": 10.421}, "sites": [["La", "2b", 0, 0, 0], ["Cr", "2c", "1/3", "2/3", 0.25], ["Te", "2d", "2/3", "1/3", 0.25], ["O", "12i", 0.0089, 0.3757, 0.6462]], "relaxed_in": "r²SCAN+U (U = 1 eV on Cr)", "starting_structure": "a calculated one from the Materials Project"}, "values": {"band_gap_eV": 4.5, "gap_type": "indirect", "least_direct_gap_eV": 4.58, "band_gap_with_spin_orbit_eV": 4.5, "sizes_of_the_largest_moments_within_atomic_spheres_μB": {"Cr": 2.46}}, "ground_state": {"method": "r²SCAN+U", "program": "dft", "energy_above_hull_meV_per_atom": 0, "band_gap_eV": 3.22, "band_gap_with_spin_orbit_eV": 3.23, "magnetic_order": "antiferromagnetic"}, "notes_on_the_results": {"notes": ["Spin–orbit coupling doesn't change the gap in r²SCAN+U on this structure, and so is taken not to change HSE06's."]}, "run_times": {"this_property": ["HSE06 single point with band energies (36 atoms, 12 k-points, bands at 6 k-points, spin-polarised): 9.4 min on 16 vCPUs (AMD EPYC)."]}}